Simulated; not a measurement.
{"formula": "Bi6Cr2O15", "space_group": "Ccc2", "property": "infrared spectrum", "method": {"name": "r²SCAN, from the harmonic vibrations at Γ and the Born charges", "program": "dft", "known_error": "In our tests of r²SCAN on 200 measured infrared and Raman lines of 41 crystals, half of the frequencies were within 1.6% and nine in ten within 7%, soft ones worst, but no intensity was compared with a measurement."}, "notes": ["By symmetry, the optical modes are 34A2, seen in Raman spectra alone; and 33A1 + 34B1 + 34B2, seen in both Raman and infrared spectra.", "Only a few kinds of bond are examined in naming a mode's motion, so it may also stretch others.", "The lines are at their harmonic, transverse frequencies. Stability away from Γ wasn't calculated. Intensities are areas, averaged over directions and for a mole of the formula as it's written. A relative one has the largest as 100, and is null where symmetry forbids the line. Brackets give the direction of the field that is absorbed. Only the main shares of the kinetic energy are given.", "r²SCAN can greatly overstate the polar distortion of a salt of Pb or Bi, and the frequencies and the static permittivity may then be well off.", "The values leave out spin–orbit coupling."], "caution": "Some of these results are doubtful; see the notes after them.", "structure": {"cell": {"a": 12.466, "b": 19.912, "c": 5.921}, "sites": [["Bi", "8d", 0.0993, 0.2015, -0.0005], ["Bi", "8d", 0.1081, 0.0642, 0.3989], ["Bi", "8d", 0.1817, 0.4326, 1], ["Cr", "8d", 0.131, 0.3378, 0.5285], ["O", "4a", 0, 0, 0.2231], ["O", "8d", 0.0104, 0.1568, 0.2768], ["O", "8d", 0.0493, 0.275, 0.5871], ["O", "8d", 0.0679, 0.4088, 0.5349], ["O", "8d", 0.1555, 0.097, 0.0517], ["O", "8d", 0.1867, 0.3279, 0.2794], ["O", "8d", 0.2245, 0.3408, 0.7301], ["O", "8d", 0.2478, 0.4982, 0.2642]], "relaxed_in": "r²SCAN", "starting_structure": "a calculated one from the Materials Project"}, "values": {"infrared_active_lines": 101, "strongest_line_cm-1": 518, "its_intensity_km_per_mol": 1878, "total_intensity_km_per_mol": 20937, "highest_polar_longitudinal_frequency_cm-1": 978, "lines": [{"frequency_cm-1": 25, "symmetry": "A2", "relative_intensity": null, "raman_active": true, "kinetic_energy": "Bi 77%, O 18%"}, {"frequency_cm-1": 34, "symmetry": "B1 (∥ a)", "relative_intensity": 0, "raman_active": true, "kinetic_energy": "Bi 41%, O 38%, Cr 21%"}, {"frequency_cm-1": 35, "symmetry": "B2 (∥ b)", "relative_intensity": 1, "raman_active": true, "kinetic_energy": "O 57%, Bi 27%, Cr 16%"}, {"frequency_cm-1": 35, "symmetry": "A1 (∥ c)", "relative_intensity": 0, "raman_active": true, "kinetic_energy": "Bi 53%, O 39%"}, {"frequency_cm-1": 39, "symmetry": "B1 (∥ a)", "relative_intensity": 0, "raman_active": true, "kinetic_energy": "Bi 58%, O 30%"}, {"frequency_cm-1": 40, "symmetry": "B2 (∥ b)", "relative_intensity": 0, "raman_active": true, "kinetic_energy": "Bi 77%, O 22%"}, {"frequency_cm-1": 41, "symmetry": "A2", "relative_intensity": null, "raman_active": true, "kinetic_energy": "O 52%, Cr 25%, Bi 23%", "motion": "shifts CrO₄ groups"}, {"frequency_cm-1": 42, "symmetry": "A1 (∥ c)", "relative_intensity": 0, "raman_active": true, "kinetic_energy": "Bi 67%, O 27%"}, {"frequency_cm-1": 57, "symmetry": "A1 (∥ c)", "relative_intensity": 3, "raman_active": true, "kinetic_energy": "Bi 52%, O 38%"}, {"frequency_cm-1": 58, "symmetry": "B1 (∥ a)", "relative_intensity": 2, "raman_active": true, "kinetic_energy": "Bi 87%"}, {"frequency_cm-1": 59, "symmetry": "B2 (∥ b)", "relative_intensity": 0, "raman_active": true, "kinetic_energy": "Bi 59%, O 29%"}, {"frequency_cm-1": 62, "symmetry": "A1 (∥ c)", "relative_intensity": 0, "raman_active": true, "kinetic_energy": "Bi 43%, O 35%, Cr 22%"}, {"frequency_cm-1": 63, "symmetry": "A2", "relative_intensity": null, "raman_active": true, "kinetic_energy": "O 48%, Bi 40%"}, {"frequency_cm-1": 65, "symmetry": "B1 (∥ a)", "relative_intensity": 2, "raman_active": true, "kinetic_energy": "Bi 63%, O 31%"}, {"frequency_cm-1": 66, "symmetry": "B2 (∥ b)", "relative_intensity": 2, "raman_active": true, "kinetic_energy": "Bi 45%, O 41%"}, {"frequency_cm-1": 68, "symmetry": "B2 (∥ b)", "relative_intensity": 0, "raman_active": true, "kinetic_energy": "Bi 76%, O 19%"}, {"frequency_cm-1": 68, "symmetry": "A2", "relative_intensity": null, "raman_active": true, "kinetic_energy": "Bi 92%"}, {"frequency_cm-1": 71, "symmetry": "A1 (∥ c)", "relative_intensity": 5, "raman_active": true, "kinetic_energy": "O 57%, Bi 35%"}, {"frequency_cm-1": 72, "symmetry": "B1 (∥ a)", "relative_intensity": 0, "raman_active": true, "kinetic_energy": "Bi 52%, O 36%"}, {"frequency_cm-1": 73, "symmetry": "A2", "relative_intensity": null, "raman_active": true, "kinetic_energy": "Bi 57%, O 34%"}, {"frequency_cm-1": 74, "symmetry": "B2 (∥ b)", "relative_intensity": 11, "raman_active": true, "kinetic_energy": "O 64%, Bi 28%"}, {"frequency_cm-1": 81, "symmetry": "A1 (∥ c)", "relative_intensity": 0, "raman_active": true, "kinetic_energy": "Bi 71%, O 19%"}, {"frequency_cm-1": 84, "symmetry": "A2", "relative_intensity": null, "raman_active": true, "kinetic_energy": "O 65%, Bi 20%"}, {"frequency_cm-1": 84, "symmetry": "B2 (∥ b)", "relative_intensity": 11, "raman_active": true, "kinetic_energy": "O 56%, Bi 25%, Cr 18%"}, {"frequency_cm-1": 86, "symmetry": "B1 (∥ a)", "relative_intensity": 2, "raman_active": true, "kinetic_energy": "Bi 59%, O 37%"}, {"frequency_cm-1": 87, "symmetry": "B1 (∥ a)", "relative_intensity": 0, "raman_active": true, "kinetic_energy": "Bi 56%, O 38%"}, {"frequency_cm-1": 91, "symmetry": "B2 (∥ b)", "relative_intensity": 3, "raman_active": true, "kinetic_energy": "Bi 68%, O 24%"}, {"frequency_cm-1": 93, "symmetry": "A2", "relative_intensity": null, "raman_active": true, "kinetic_energy": "Bi 82%"}, {"frequency_cm-1": 93, "symmetry": "A1 (∥ c)", "relative_intensity": 1, "raman_active": true, "kinetic_energy": "Bi 86%"}, {"frequency_cm-1": 97, "symmetry": "B1 (∥ a)", "relative_intensity": 2, "raman_active": true, "kinetic_energy": "Bi 60%, O 31%"}, {"frequency_cm-1": 97, "symmetry": "A2", "relative_intensity": null, "raman_active": true, "kinetic_energy": "Bi 52%, O 36%"}, {"frequency_cm-1": 98, "symmetry": "A1 (∥ c)", "relative_intensity": 10, "raman_active": true, "kinetic_energy": "O 70%, Bi 21%"}, {"frequency_cm-1": 98, "symmetry": "B1 (∥ a)", "relative_intensity": 10, "raman_active": true, "kinetic_energy": "O 45%, Bi 36%, Cr 19%"}, {"frequency_cm-1": 102, "symmetry": "A2", "relative_intensity": null, "raman_active": true, "kinetic_energy": "O 48%, Bi 46%"}, {"frequency_cm-1": 109, "symmetry": "B2 (∥ b)", "relative_intensity": 1, "raman_active": true, "kinetic_energy": "Bi 59%, O 34%"}, {"frequency_cm-1": 114, "symmetry": "B1 (∥ a)", "relative_intensity": 2, "raman_active": true, "kinetic_energy": "O 61%, Bi 37%"}, {"frequency_cm-1": 114, "symmetry": "A1 (∥ c)", "relative_intensity": 0, "raman_active": true, "kinetic_energy": "Bi 73%, O 26%"}, {"frequency_cm-1": 117, "symmetry": "A1 (∥ c)", "relative_intensity": 3, "raman_active": true, "kinetic_energy": "O 67%, Cr 18%, Bi 15%"}, {"frequency_cm-1": 117, "symmetry": "A2", "relative_intensity": null, "raman_active": true, "kinetic_energy": "Bi 92%"}, {"frequency_cm-1": 118, "symmetry": "B2 (∥ b)", "relative_intensity": 3, "raman_active": true, "kinetic_energy": "Bi 58%, O 38%"}, {"frequency_cm-1": 119, "symmetry": "A2", "relative_intensity": null, "raman_active": true, "kinetic_energy": "Bi 58%, O 32%"}, {"frequency_cm-1": 123, "symmetry": "A1 (∥ c)", "relative_intensity": 0, "raman_active": true, "kinetic_energy": "Bi 63%, O 27%"}, {"frequency_cm-1": 123, "symmetry": "B1 (∥ a)", "relative_intensity": 2, "raman_active": true, "kinetic_energy": "O 46%, Bi 44%"}, {"frequency_cm-1": 131, "symmetry": "A2", "relative_intensity": null, "raman_active": true, "kinetic_energy": "Bi 78%, O 20%"}, {"frequency_cm-1": 131, "symmetry": "B2 (∥ b)", "relative_intensity": 10, "raman_active": true, "kinetic_energy": "Bi 56%, O 37%"}, {"frequency_cm-1": 135, "symmetry": "B2 (∥ b)", "relative_intensity": 0, "raman_active": true, "kinetic_energy": "Bi 55%, O 42%"}, {"frequency_cm-1": 139, "symmetry": "A2", "relative_intensity": null, "raman_active": true, "kinetic_energy": "Bi 45%, O 45%"}, {"frequency_cm-1": 141, "symmetry": "B1 (∥ a)", "relative_intensity": 0, "raman_active": true, "kinetic_energy": "Bi 89%"}, {"frequency_cm-1": 141, "symmetry": "A1 (∥ c)", "relative_intensity": 0, "raman_active": true, "kinetic_energy": "Bi 52%, O 47%"}, {"frequency_cm-1": 143, "symmetry": "B2 (∥ b)", "relative_intensity": 0, "raman_active": true, "kinetic_energy": "Bi 61%, O 32%"}, {"frequency_cm-1": 148, "symmetry": "B1 (∥ a)", "relative_intensity": 4, "raman_active": true, "kinetic_energy": "Bi 57%, O 35%"}, {"frequency_cm-1": 152, "symmetry": "A1 (∥ c)", "relative_intensity": 7, "raman_active": true, "kinetic_energy": "Bi 67%, O 29%"}, {"frequency_cm-1": 157, "symmetry": "A1 (∥ c)", "relative_intensity": 14, "raman_active": true, "kinetic_energy": "O 67%, Bi 24%"}, {"frequency_cm-1": 160, "symmetry": "B2 (∥ b)", "relative_intensity": 12, "raman_active": true, "kinetic_energy": "Bi 57%, O 33%"}, {"frequency_cm-1": 162, "symmetry": "B1 (∥ a)", "relative_intensity": 3, "raman_active": true, "kinetic_energy": "O 72%, Bi 17%"}, {"frequency_cm-1": 164, "symmetry": "A2", "relative_intensity": null, "raman_active": true, "kinetic_energy": "Bi 69%, O 26%"}, {"frequency_cm-1": 165, "symmetry": "A2", "relative_intensity": null, "raman_active": true, "kinetic_energy": "O 59%, Bi 31%"}, {"frequency_cm-1": 178, "symmetry": "A1 (∥ c)", "relative_intensity": 0, "raman_active": true, "kinetic_energy": "O 73%, Bi 25%"}, {"frequency_cm-1": 189, "symmetry": "B2 (∥ b)", "relative_intensity": 0, "raman_active": true, "kinetic_energy": "O 68%, Bi 30%"}, {"frequency_cm-1": 197, "symmetry": "B1 (∥ a)", "relative_intensity": 1, "raman_active": true, "kinetic_energy": "O 74%, Bi 25%"}, {"frequency_cm-1": 215, "symmetry": "A1 (∥ c)", "relative_intensity": 1, "raman_active": true, "kinetic_energy": "O 61%, Bi 39%"}, {"frequency_cm-1": 225, "symmetry": "B1 (∥ a)", "relative_intensity": 0, "raman_active": true, "kinetic_energy": "O 93%"}, {"frequency_cm-1": 230, "symmetry": "B2 (∥ b)", "relative_intensity": 0, "raman_active": true, "kinetic_energy": "O 94%"}, {"frequency_cm-1": 252, "symmetry": "A2", "relative_intensity": null, "raman_active": true, "kinetic_energy": "O 91%"}, {"frequency_cm-1": 258, "symmetry": "A2", "relative_intensity": null, "raman_active": true, "kinetic_energy": "O 93%"}, {"frequency_cm-1": 282, "symmetry": "B1 (∥ a)", "relative_intensity": 13, "raman_active": true, "kinetic_energy": "O 93%"}, {"frequency_cm-1": 287, "symmetry": "B2 (∥ b)", "relative_intensity": 11, "raman_active": true, "kinetic_energy": "O 94%"}, {"frequency_cm-1": 291, "symmetry": "B1 (∥ a)", "relative_intensity": 6, "raman_active": true, "kinetic_energy": "O 92%", "motion": "stretches Bi–O"}, {"frequency_cm-1": 296, "symmetry": "A1 (∥ c)", "relative_intensity": 29, "raman_active": true, "kinetic_energy": "O 94%"}, {"frequency_cm-1": 299, "symmetry": "A2", "relative_intensity": null, "raman_active": true, "kinetic_energy": "O 92%"}, {"frequency_cm-1": 300, "symmetry": "B2 (∥ b)", "relative_intensity": 0, "raman_active": true, "kinetic_energy": "O 90%"}, {"frequency_cm-1": 330, "symmetry": "A1 (∥ c)", "relative_intensity": 46, "raman_active": true, "kinetic_energy": "O 91%", "motion": "stretches Bi–O"}, {"frequency_cm-1": 334, "symmetry": "B2 (∥ b)", "relative_intensity": 3, "raman_active": true, "kinetic_energy": "O 97%", "motion": "bends CrO₄ groups"}, {"frequency_cm-1": 336, "symmetry": "A1 (∥ c)", "relative_intensity": 0, "raman_active": true, "kinetic_energy": "O 99%", "motion": "bends CrO₄ groups"}, {"frequency_cm-1": 337, "symmetry": "A2", "relative_intensity": null, "raman_active": true, "kinetic_energy": "O 99%", "motion": "bends CrO₄ groups"}, {"frequency_cm-1": 339, "symmetry": "B1 (∥ a)", "relative_intensity": 4, "raman_active": true, "kinetic_energy": "O 99%", "motion": "bends CrO₄ groups"}, {"frequency_cm-1": 345, "symmetry": "A2", "relative_intensity": null, "raman_active": true, "kinetic_energy": "O 98%", "motion": "stretches Bi–O"}, {"frequency_cm-1": 345, "symmetry": "B2 (∥ b)", "relative_intensity": 18, "raman_active": true, "kinetic_energy": "O 99%", "motion": "bends CrO₄ groups"}, {"frequency_cm-1": 351, "symmetry": "A1 (∥ c)", "relative_intensity": 8, "raman_active": true, "kinetic_energy": "O 96%", "motion": "bends CrO₄ groups"}, {"frequency_cm-1": 358, "symmetry": "B1 (∥ a)", "relative_intensity": 1, "raman_active": true, "kinetic_energy": "O 98%", "motion": "bends CrO₄ groups"}, {"frequency_cm-1": 359, "symmetry": "A1 (∥ c)", "relative_intensity": 0, "raman_active": true, "kinetic_energy": "O 85%", "motion": "bends CrO₄ groups"}, {"frequency_cm-1": 360, "symmetry": "B2 (∥ b)", "relative_intensity": 57, "raman_active": true, "kinetic_energy": "O 95%", "motion": "stretches Bi–O"}, {"frequency_cm-1": 363, "symmetry": "B1 (∥ a)", "relative_intensity": 12, "raman_active": true, "kinetic_energy": "O 85%", "motion": "bends CrO₄ groups"}, {"frequency_cm-1": 363, "symmetry": "A2", "relative_intensity": null, "raman_active": true, "kinetic_energy": "O 99%", "motion": "bends CrO₄ groups"}, {"frequency_cm-1": 374, "symmetry": "B2 (∥ b)", "relative_intensity": 0, "raman_active": true, "kinetic_energy": "O 86%", "motion": "bends CrO₄ groups"}, {"frequency_cm-1": 374, "symmetry": "A2", "relative_intensity": null, "raman_active": true, "kinetic_energy": "O 83%, Cr 17%", "motion": "bends CrO₄ groups"}, {"frequency_cm-1": 379, "symmetry": "B1 (∥ a)", "relative_intensity": 5, "raman_active": true, "kinetic_energy": "O 85%", "motion": "bends CrO₄ groups"}, {"frequency_cm-1": 381, "symmetry": "A1 (∥ c)", "relative_intensity": 0, "raman_active": true, "kinetic_energy": "O 83%, Cr 16%", "motion": "bends CrO₄ groups"}, {"frequency_cm-1": 387, "symmetry": "B2 (∥ b)", "relative_intensity": 0, "raman_active": true, "kinetic_energy": "O 79%, Cr 21%", "motion": "bends CrO₄ groups"}, {"frequency_cm-1": 392, "symmetry": "B1 (∥ a)", "relative_intensity": 1, "raman_active": true, "kinetic_energy": "O 81%, Cr 19%", "motion": "bends CrO₄ groups"}, {"frequency_cm-1": 396, "symmetry": "B2 (∥ b)", "relative_intensity": 0, "raman_active": true, "kinetic_energy": "O 81%, Cr 19%", "motion": "bends CrO₄ groups"}, {"frequency_cm-1": 397, "symmetry": "A2", "relative_intensity": null, "raman_active": true, "kinetic_energy": "O 81%, Cr 19%", "motion": "bends CrO₄ groups"}, {"frequency_cm-1": 399, "symmetry": "A1 (∥ c)", "relative_intensity": 3, "raman_active": true, "kinetic_energy": "O 79%, Cr 20%", "motion": "bends CrO₄ groups"}, {"frequency_cm-1": 403, "symmetry": "A1 (∥ c)", "relative_intensity": 4, "raman_active": true, "kinetic_energy": "O 87%", "motion": "bends CrO₄ groups"}, {"frequency_cm-1": 403, "symmetry": "A2", "relative_intensity": null, "raman_active": true, "kinetic_energy": "O 80%, Cr 20%", "motion": "bends CrO₄ groups"}, {"frequency_cm-1": 408, "symmetry": "B1 (∥ a)", "relative_intensity": 3, "raman_active": true, "kinetic_energy": "O 87%", "motion": "bends CrO₄ groups"}, {"frequency_cm-1": 425, "symmetry": "A2", "relative_intensity": null, "raman_active": true, "kinetic_energy": "O 94%", "motion": "stretches Bi–O"}, {"frequency_cm-1": 432, "symmetry": "B1 (∥ a)", "relative_intensity": 3, "raman_active": true, "kinetic_energy": "O 96%", "motion": "stretches Bi–O"}, {"frequency_cm-1": 435, "symmetry": "A1 (∥ c)", "relative_intensity": 22, "raman_active": true, "kinetic_energy": "O 96%", "motion": "stretches Bi–O"}, {"frequency_cm-1": 440, "symmetry": "B2 (∥ b)", "relative_intensity": 0, "raman_active": true, "kinetic_energy": "O 98%", "motion": "stretches Bi–O"}, {"frequency_cm-1": 444, "symmetry": "A2", "relative_intensity": null, "raman_active": true, "kinetic_energy": "O 97%", "motion": "stretches Bi–O"}, {"frequency_cm-1": 446, "symmetry": "B1 (∥ a)", "relative_intensity": 0, "raman_active": true, "kinetic_energy": "O 96%", "motion": "stretches Bi–O"}, {"frequency_cm-1": 451, "symmetry": "B2 (∥ b)", "relative_intensity": 41, "raman_active": true, "kinetic_energy": "O 91%", "motion": "stretches Bi–O"}, {"frequency_cm-1": 472, "symmetry": "A2", "relative_intensity": null, "raman_active": true, "kinetic_energy": "O 97%", "motion": "stretches Bi–O"}, {"frequency_cm-1": 477, "symmetry": "A1 (∥ c)", "relative_intensity": 83, "raman_active": true, "kinetic_energy": "O 95%", "motion": "stretches Bi–O"}, {"frequency_cm-1": 491, "symmetry": "B2 (∥ b)", "relative_intensity": 69, "raman_active": true, "kinetic_energy": "O 96%", "motion": "stretches Bi–O"}, {"frequency_cm-1": 505, "symmetry": "A2", "relative_intensity": null, "raman_active": true, "kinetic_energy": "O 95%", "motion": "stretches Bi–O"}, {"frequency_cm-1": 515, "symmetry": "A1 (∥ c)", "relative_intensity": 8, "raman_active": true, "kinetic_energy": "O 96%", "motion": "stretches Bi–O"}, {"frequency_cm-1": 518, "symmetry": "B1 (∥ a)", "relative_intensity": 100, "raman_active": true, "kinetic_energy": "O 96%", "motion": "stretches Bi–O"}, {"frequency_cm-1": 541, "symmetry": "B1 (∥ a)", "relative_intensity": 0, "raman_active": true, "kinetic_energy": "O 98%", "motion": "stretches Bi–O"}, {"frequency_cm-1": 550, "symmetry": "B2 (∥ b)", "relative_intensity": 9, "raman_active": true, "kinetic_energy": "O 97%", "motion": "stretches Bi–O"}, {"frequency_cm-1": 576, "symmetry": "A1 (∥ c)", "relative_intensity": 13, "raman_active": true, "kinetic_energy": "O 98%", "motion": "stretches Bi–O"}, {"frequency_cm-1": 590, "symmetry": "B1 (∥ a)", "relative_intensity": 17, "raman_active": true, "kinetic_energy": "O 97%", "motion": "stretches Bi–O"}, {"frequency_cm-1": 601, "symmetry": "B2 (∥ b)", "relative_intensity": 6, "raman_active": true, "kinetic_energy": "O 97%", "motion": "stretches Bi–O"}, {"frequency_cm-1": 610, "symmetry": "A1 (∥ c)", "relative_intensity": 6, "raman_active": true, "kinetic_energy": "O 98%", "motion": "stretches Bi–O"}, {"frequency_cm-1": 634, "symmetry": "A2", "relative_intensity": null, "raman_active": true, "kinetic_energy": "O 96%", "motion": "stretches Bi–O"}, {"frequency_cm-1": 666, "symmetry": "B2 (∥ b)", "relative_intensity": 7, "raman_active": true, "kinetic_energy": "O 98%", "motion": "stretches Bi–O"}, {"frequency_cm-1": 668, "symmetry": "B1 (∥ a)", "relative_intensity": 3, "raman_active": true, "kinetic_energy": "O 98%", "motion": "stretches Bi–O"}, {"frequency_cm-1": 678, "symmetry": "A2", "relative_intensity": null, "raman_active": true, "kinetic_energy": "O 97%", "motion": "stretches Bi–O"}, {"frequency_cm-1": 839, "symmetry": "B1 (∥ a)", "relative_intensity": 56, "raman_active": true, "kinetic_energy": "O 68%, Cr 32%", "motion": "stretches Cr–O antisymmetrically"}, {"frequency_cm-1": 843, "symmetry": "A1 (∥ c)", "relative_intensity": 71, "raman_active": true, "kinetic_energy": "O 68%, Cr 32%", "motion": "stretches Cr–O antisymmetrically"}, {"frequency_cm-1": 845, "symmetry": "A2", "relative_intensity": null, "raman_active": true, "kinetic_energy": "O 71%, Cr 29%", "motion": "stretches Cr–O antisymmetrically"}, {"frequency_cm-1": 849, "symmetry": "B2 (∥ b)", "relative_intensity": 0, "raman_active": true, "kinetic_energy": "O 70%, Cr 30%", "motion": "stretches Cr–O antisymmetrically"}, {"frequency_cm-1": 888, "symmetry": "B1 (∥ a)", "relative_intensity": 47, "raman_active": true, "kinetic_energy": "O 71%, Cr 29%", "motion": "stretches Cr–O antisymmetrically"}, {"frequency_cm-1": 891, "symmetry": "A2", "relative_intensity": null, "raman_active": true, "kinetic_energy": "O 82%, Cr 18%", "motion": "stretches Cr–O"}, {"frequency_cm-1": 894, "symmetry": "A1 (∥ c)", "relative_intensity": 63, "raman_active": true, "kinetic_energy": "O 65%, Cr 35%", "motion": "stretches Cr–O antisymmetrically"}, {"frequency_cm-1": 894, "symmetry": "B1 (∥ a)", "relative_intensity": 7, "raman_active": true, "kinetic_energy": "O 83%, Cr 17%", "motion": "stretches Cr–O"}, {"frequency_cm-1": 896, "symmetry": "B2 (∥ b)", "relative_intensity": 3, "raman_active": true, "kinetic_energy": "O 88%", "motion": "stretches Cr–O"}, {"frequency_cm-1": 901, "symmetry": "A1 (∥ c)", "relative_intensity": 5, "raman_active": true, "kinetic_energy": "O 95%", "motion": "stretches Cr–O"}, {"frequency_cm-1": 902, "symmetry": "A2", "relative_intensity": null, "raman_active": true, "kinetic_energy": "O 72%, Cr 27%", "motion": "stretches Cr–O antisymmetrically"}, {"frequency_cm-1": 919, "symmetry": "B2 (∥ b)", "relative_intensity": 39, "raman_active": true, "kinetic_energy": "O 71%, Cr 29%", "motion": "stretches Cr–O antisymmetrically"}, {"frequency_cm-1": 936, "symmetry": "B1 (∥ a)", "relative_intensity": 14, "raman_active": true, "kinetic_energy": "O 74%, Cr 26%", "motion": "stretches Cr–O antisymmetrically"}, {"frequency_cm-1": 947, "symmetry": "A2", "relative_intensity": null, "raman_active": true, "kinetic_energy": "O 73%, Cr 27%", "motion": "stretches Cr–O antisymmetrically"}, {"frequency_cm-1": 951, "symmetry": "B2 (∥ b)", "relative_intensity": 61, "raman_active": true, "kinetic_energy": "O 69%, Cr 30%", "motion": "stretches Cr–O antisymmetrically"}, {"frequency_cm-1": 968, "symmetry": "A1 (∥ c)", "relative_intensity": 0, "raman_active": true, "kinetic_energy": "O 69%, Cr 31%", "motion": "stretches Cr–O antisymmetrically"}]}, "ground_state": {"method": "r²SCAN", "program": "dft", "energy_above_hull_meV_per_atom": 0, "magnetic_order": "none"}, "notes_on_the_results": {"notes": ["The second strongest line, at 477 cm⁻¹, is 83% as strong as the strongest, so a small error could make them change places.", "The Born charges, as means over directions and each element's atoms, are 4.19 for Bi, 3.47 for Cr and −2.14 for O. A line's dipole needn't follow from the mean Born charges, since their principal values run from 2.83 to 5.38 for Bi, from 2.41 to 4.24 for Cr and from −4.97 to −0.42 for O.", "The remaining notes are on the crystal's structure and ground state.", "Without spin–orbit coupling, a wide gap in r²SCAN of an oxide of Bi is typically within about 10% of the measured edge of absorption."]}, "run_times": {"this_property": ["r²SCAN DFPT Γ-point phonons, permittivity and Born charges with their ground state (46 atoms, 24 k-points, further k-points of its own for the field's response): 9.4 min on 16 vCPUs (Intel Xeon).", "r²SCAN DFPT Γ-point phonons with their ground state (46 atoms, 96 k-points): 26 min on 16 vCPUs (AMD EPYC).", "Together these used 9.4 vCPU-hours."]}}